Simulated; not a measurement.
{"property": "adsorption energy", "adsorbate": "SiF2", "adsorbate_name": "silicon difluoride", "adsorbate_formula": "F2Si", "surface": "bare Ir(111)", "series": ["Adsorption of SiF2 on the close-packed faces of bare metals, changing the metal"], "definition": "The energy of the slab with one adsorbate, less those of the relaxed clean slab and the free adsorbate, so that a negative one means binding. It has no zero-point, thermal or spin–orbit term.", "method": "Plane-wave PAW DFT, with a dipole correction and Gaussian smearing of 0.2 eV, extrapolated to none. r²SCAN+rVV10 relaxed the slabs at a cutoff of 570 eV with a shifted 2×2 mesh, and their energies are single points with a shifted 3×3 mesh. rev-vdW-DF2 and vdW-DF2 each relaxed the lowest structure and its references again, with no search of its own (so a looser form may be lower in it) and with the slab scaled to its own lattice, at 510 eV (570 for vdW-DF2). The free adsorbate is in a box, at Γ with 0.01 eV of smearing. The DFT code's cutoffs are the middle of a smooth edge, and its single points have its search for lower electronic states. The slab's runs have no spin.", "slab": "The slab was cut from the bulk crystal, with 4 atomic layers. The lowest 2 are held at the bulk's places. Its cell has 64 Ir, and one adsorbate on one side, which is 0.98 per nm².", "search": "The learned potential PET-MAD with D3 and another learned potential proposed poses from 208 starts and 24 further moves. DFT took a few steps in 4 trials, and went on to relax 3. The search was for the whole molecule, and didn't look for its reactions, whose products may lie much lower. Starts were put in contact, so a barrier may lie between the gas and a structure here.", "known_errors": "Against 21 measured energies of atoms, CH₃, CO and NO on late transition metals, most at a higher coverage than ours, r²SCAN+rVV10 failed our check. It missed them by 0.55 eV on average (23% of their mean), always binding too strongly, and changes between like cases by 0.14 eV (38%). The other methods' errors in the energies were 20% in rev-vdW-DF2, 8% in vdW-DF2 and 8% in RPBE. For CO and NO alone r²SCAN+rVV10's error was 51%, and it put CO on another site on 4 of 5 metals where it is measured on top. None of those adsorbates had F or Si. Against the RPA on its own structures, on Cu, Ru, Mo and TiN, r²SCAN+rVV10 bound molecules more strongly by 0.42 eV on average (44%, in 38 cases), and atoms and radicals by 0.45 eV (12%, in 17). rev-vdW-DF2 did so by 21% and 13%. In 70 random cases, two searches that were at least as thorough as this one differed by over 0.05 eV in five (by up to 1.2 eV, or about 50%), and in a sixth only one of them found a minimum with the molecule whole. So a lower structure is missed in a few per cent or more. In 25 cases, 1.3 to 2 times the area moved the energy by 0.02 eV on average (1%), and 0.19 at most. On ten metallic faces two more held layers moved CO's and O's energies by 0.06 eV on average (2%), and by 0.13 at most. ", "adsorption_energy_eV": {"r²SCAN+rVV10": -3.67, "rev-vdW-DF2": -3.06, "vdW-DF2": -2.27}, "agreement": "The 3 functionals agree on the sign. They span 1.40 eV, or 38% of r²SCAN+rVV10's value.", "in_r²SCAN+rVV10": {"geometry": {"about": "A bond here is a distance within 0.4 Å of the sum of two covalent radii, or 0.3 Å with H.", "binding": "Its Si is bonded to 2 Ir of the surface.", "bonds_to_the_surface": {"adsorbate Si (which had bonds to 2 F) to surface Ir": {"ang": [2.33, 2.33], "bond_index_ICOBI": [0.62, 0.62]}}, "height_of_its_lowest_Si_over_the_outermost_Ir_ang": 1.95, "its_most_changed_bonds_free_and_adsorbed_ang": {"Si–F": [[1.599, 1.59], [1.599, 1.591]]}, "angles_free_and_adsorbed_deg": {"at its bonded Si": [[100.6], [101.7]]}, "largest_move_in_the_slab_but_for_H_ang": {"Ir": 0.11}, "shortest_distance_to_its_periodic_images_ang": 8.79}, "parts_of_the_energy_eV": {"straining_the_slab": 0.15, "straining_the_adsorbate": 0.0, "joining_the_two_in_those_shapes": -3.82}, "rVV10's_term_within_the_whole_eV": -0.28, "bader_charges_e": {"net_on_the_adsorbate's_atoms": 0.91, "at_its_closest_bonds_before_and_after": {"adsorbate Si (which had bonds to 2 F)": [1.75, 2.65], "surface Ir": [-0.07, -0.56]}}, "dipole_of_the_free_adsorbate_debye": 0.97, "work_function_clean_and_covered_eV": [5.63, 5.96], "d_band_centre_of_the_clean_site_from_the_fermi_level_eV": {"Ir": -2.32}, "vibrations": {"about": "Harmonic and unscaled. The slab is fixed. Modes against the surface are rough, and those under 100 cm⁻¹ aren't listed.", "free_per_cm": [864, 845, 340], "adsorbed_per_cm": [892, 870, 404, 278, 228, 166, 126, 102], "change_of_zero_point_energy_on_adsorption_eV": 0.07}, "structure": {"about": "In Å, from the slab's nearest atom, with z along the outward normal.", "cell_ang": [[10.844, 0.0, 0.0], [-5.422, 9.391, 0.0], [0.0, 0.0, 24.0]], "adsorbate": ["Si -0.73 1.20 1.86", "F -1.81 0.57 2.85", "F 0.33 1.80 2.88"], "nearest_atoms_of_the_slab": ["Ir 0.00 0.00 0.00", "Ir -1.40 2.43 0.00", "Ir -2.78 0.02 -0.09", "Ir 1.35 2.40 -0.10", "Ir -1.38 -2.32 -0.10", "Ir -4.11 2.39 -0.10", "Ir -0.03 4.74 -0.10", "Ir 2.69 0.03 -0.09", "Ir -1.38 0.82 -2.25", "Ir -2.74 4.73 -0.10"]}}, "as_the_other_functionals_relaxed_it": {"rev-vdW-DF2": {"lattice_longer_by_percent": 0.6, "bond_from_its_Si_to_Ir_ang": 2.35}, "vdW-DF2": {"lattice_longer_by_percent": 4.0, "bond_from_its_Si_to_Ir_ang": 2.39}}, "orbital_levels_from_the_vacuum_eV": {"about": "An empty level within 1.2 eV of the vacuum is left out.", "r²SCAN+rVV10": {"free_adsorbate": {"highest_filled": -7.35, "lowest_empty": -2.88}}}, "runs_below": "They are those on the slab with its adsorbate, and any that ran out of memory. The references' had like inputs, and are left out with their warnings. The first steps were stopped after six on purpose, which the DFT code can call a failure.", "run_times": ["relaxations with a learned potential, and not DFT (67 atoms): 15 s on one shared H100.", "search for poses with the learned potential PET-MAD-S 1.6.0 and D3 (67 atoms): 300 s on 16 vCPUs (Intel Xeon).", "r²SCAN+rVV10 first steps from several poses in the DFT code (67 atoms): 558 s on 8 vCPUs (AMD EPYC).", "r²SCAN+rVV10 relaxation, 2 runs (67 atoms): 113 to 218 s each on 8 vCPUs (AMD EPYC).", "r²SCAN+rVV10 forces at displaced structures, for vibrations, in the DFT code (67 atoms): 1,750 s on 8 vCPUs (Intel Xeon).", "r²SCAN+rVV10 single point (67 atoms): 1,182 s on 8 vCPUs (Intel Xeon).", "rev-vdW-DF2 relaxation (67 atoms): 111 s on 8 vCPUs (AMD EPYC).", "rev-vdW-DF2 single point (67 atoms): 68 s on 8 vCPUs (AMD EPYC).", "vdW-DF2 relaxation (67 atoms): 473 s on 8 vCPUs (Intel Xeon).", "vdW-DF2 single point (67 atoms): 114 s on 8 vCPUs (AMD EPYC)."]}